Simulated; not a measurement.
{"formula": "ScPdBi", "space_group": "F-43m", "property": "vacancy", "of": {"defect": "Bi vacancy", "ends_as": "Pd on Bi's site beside a vacancy of Pd", "charge": 0}, "method": {"name": "r²SCAN supercell, relaxed in a fixed cell", "program": "dft", "known_error": "In 25 pure metals the vacancy's energy was 0.3 eV from the measured one on average and up to 1.1 eV off, and five vacancies other than O's in compounds with a gap were 0.2 to 1.1 eV too low; no alloy or metallic compound was checked, and of magnetic compounds only two oxides, whose O vacancies were 0.3 and 0.9 eV too high."}, "notes": ["It is in a supercell of 60 atoms that repeats every 12.1 Å.", "In the compound the chemical potential of Bi is at most its element's, and wherever it is lower, the vacancy costs less by as much.", "This functional tends to spread holes that may really be localised, with a distortion and a deep level, and no starting structure was made to localise a single one.", "Only the neutral defect was calculated, though in a crystal with a gap a charged one may cost less.", "The values leave out spin–orbit coupling.", "The remaining notes are on the crystal's structure and ground state.", "The ground state's two gaps alone don't show whether spin–orbit coupling has inverted the bands.", "Without spin–orbit coupling, the gap in r²SCAN of a compound of Pb, Bi or Po can be far wider than the real one, as it is in PbTe and Bi₂Te₃."], "structure": {"cell": {"a": 6.469}, "sites": [["Sc", "4a", 0, 0, 0], ["Pd", "4c", 0.25, 0.25, 0.25], ["Bi", "4b", 0.5, 0.5, 0.5]], "relaxed_in": "r²SCAN", "starting_structure": "a calculated one from the Materials Project"}, "values": {"formation_energy_with_its_atom_put_in_its_element_eV": 3.31, "the_same_with_no_atom_moved_eV": 4.19, "element_as": "rhombohedral Bi (space group R-3m)", "change_of_net_moment_muB": 1.1}, "ground_state": {"method": "r²SCAN", "program": "dft", "energy_above_hull_meV_per_atom": 0, "magnetic_order": "none"}, "notes_on_the_results": {"notes": ["Relaxing moves the nearest atoms: 4 Pd by 0.01 to 2.75 Å inwards; 6 Sc by 0.08 to 0.22 Å inwards. One Pd atom moves into the empty site and leaves its own, so the defect is an antisite beside a vacancy of Pd. The distances that shorten by 0.4 Å or more, to under 3.6 Å, are 3 Pd–Pd from 4.57 to 2.81 Å and 3 Pd–Sc from 5.36 to 3.17 Å.", "The crystal's gap in r²SCAN is 0.25 eV, and the vacancy leaves 5.0 holes in the valence band or near it. Its filled levels lie in the valence band or near it, so any electrons that it frees lie that low, which doesn't rule out a deep donor. Electrons or holes crowd the band of so small a cell, and an estimate of that, 0.22 eV, has been taken off the energy. Even so, the vacancy's energy can lie 0.5 eV from a lone one's.", "A learned potential (PET-OMat) gave DFT its first guess. It also pushed the atoms around this vacancy to look for other minima, and the lowest that it reached in that way led DFT to the form that counts. Such a search can miss a still lower one. Also relaxed: the same site from its first guess, 0.83 eV higher (its largest move is Sc's 0.05 Å and its highest filled level lies about 0.1 eV above the valence band)."]}, "run_times": {"this_property": ["The learned potential PET-OMat, relaxations of a supercell with a vacancy (59 atoms, 1 defect position): 48 s on 16 vCPUs (AMD EPYC).", "r²SCAN relaxation in a fixed cell, 5 runs (2×2×2 k-mesh): from 16 s (59 atoms, 4 steps) to 3.6 min (59 atoms, spin-polarised, 5 steps) on 16 vCPUs, summing to 6.1 min.", "r²SCAN single point, 6 runs (59 atoms, spin-polarised): from 20 s (2×2×2 k-mesh) to 2.3 min (3×3×3 k-mesh) on 16 vCPUs, summing to 7.4 min.", "r²SCAN single point, 2 runs (3 atoms): 6 s (160 k-points) and 10 s (540 k-points) on 4 vCPUs (Intel Xeon).", "Together these used 3.8 vCPU-hours.", "Its runs, timed or not, include those on the perfect crystal, but not any shared ones behind its element's energy."]}}